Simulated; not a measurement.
{"formula": "Na3Ba2NpO6", "space_group": "C2/m", "property": "band gap", "method": {"name": "HSE06, without phonons or spin–orbit coupling", "program": "dft", "known_error": "We have no test on such magnets, and in our tests on four magnetic dioxides of actinides HSE06 missed the measured gap by 0.3 eV on average."}, "notes": ["The least direct gap is taken within one spin.", "Spin–orbit coupling, which is left out, splits a partly filled f shell, and may change this gap markedly.", "Coordinates of k are in the reciprocal axes of the conventional cell.", "The remaining notes are on the crystal's structure and ground state.", "A partly filled 5f shell has several states in r²SCAN, and a calculation can end in one that is up to 0.1 eV per atom above the lowest, with another gap and another ranking of the magnetic orders.", "The ground state's moments on neptunium are the spins alone, without the orbital moments that spin–orbit coupling brings. The real moments on neptunium, and their order, may be quite different, or they may vanish.", "r²SCAN puts the filled 5f levels of neptunium too high and the empty ones too low, so the real gap may be much wider than r²SCAN's, as it was by 1.5 to 2 eV in our tests of three dioxides.", "r²SCAN can choose the wrong magnetic order, or give one to a crystal that really has none."], "caution": "The crystal's structure or ground state is in some doubt; see the notes after the results.", "values": {"band_gap_eV": 2.98, "gap_type": "indirect, but nearly direct", "valence_top_at": "zone-boundary point k = (0, 1, 0.5)", "conduction_bottom_at": "zone-boundary point k = (0, 1, 0)", "least_direct_gap_eV": 2.99, "least_direct_gap_at": "zone-boundary point k = (0, 1, 0)", "band_gap_with_spin_orbit_eV": null}, "structure": {"cell": {"a": 6.387, "b": 11.536, "c": 5.9, "beta": 109.73}, "sites": [["Na", "2a", 0, 0, 0], ["Na", "4g", 0, 0.3703, 0], ["Ba", "4h", 0, 0.1697, 0.5], ["Np", "2d", 0, 0.5, 0.5], ["O", "4i", 0.2752, 0, 0.7109], ["O", "8j", 0.2048, 0.3673, 0.724]], "relaxed_in": "r²SCAN", "starting_structure": "a calculated one from the Alexandria database"}, "ground_state": {"method": "r²SCAN", "program": "dft", "energy_above_hull_meV_per_atom": 47, "band_gap_eV": 1.09, "band_gap_with_spin_orbit_eV": 0.94, "magnetic_order": "ferromagnetic", "kind_of_order_is_decided_in_this_method": false}, "notes_on_the_results": {"notes": ["Both edges belong to the majority spin.", "HSE06 with spin–orbit coupling isn't set up here for magnets. The change that the coupling makes in r²SCAN would leave a gap of 2.83 eV, but what it does to this partly filled shell there needn't hold in HSE06.", "The remaining notes are on the crystal's structure and ground state.", "The magnetic order is undecided, since the lowest states are too close to rank with confidence.", "The gap depends on the order: in r²SCAN and on the same k-points, another state, with opposed spins and no net moment, has a gap that is 0.06 eV wider."]}, "run_times": {"this_property": ["HSE06 single point with band energies, 2 runs (12 atoms, 36 k-points, bands at 5 k-points, spin-polarised): 2.5 to 20 min each on 16 vCPUs (Intel Xeon).", "PBEsol+U single point, 2 runs (12 atoms, 18 k-points, spin-polarised): 18 to 22 s each on 4 vCPUs (Intel Xeon).", "PBEsol+U search for the lowest filling of the orbitals (12 atoms, 18 k-points, spin-polarised, light settings): 97 s on 4 vCPUs (Intel Xeon).", "Together these used 6.2 vCPU-hours."]}}